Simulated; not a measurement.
{"formula": "Ba2P2S6", "space_group": "P2_1/c", "property": "doping limits", "method": {"name": "r²SCAN+rVV10 supercells of the charged native defects, at one k-point, corrected for their size, and set against HSE06's band edges", "program": "VASP 6.6.1, with our DFT code for the band edges and the permittivity, and pydefect 0.10.1 for the correction", "known_error": "Where two crystals' limits differed by 0.75 eV or more, the one with the lower value had reached the higher measured carrier density in 26 of 26 p-type pairs, mostly against three oxides, and 36 of 47 n-type ones, and in wide gaps the limits can be too hopeful by 0.7 eV or more."}, "notes": ["The limits are from vacancies of Ba, P and S; the vacancy of a whole P₂S₆ group; interstitial Ba, P and S; the antisites Ba on P, Ba on S, P on Ba, P on S, S on Ba and S on P. Net charges are in brackets, with any spin. The elements' usual charges are no guide here, so each is taken with its electrons paired at growing charges of both signs, up to one that is too great for it, and beyond 4 only as far as its ions' full charges lead. One that involves only Ba keeps its usual charge, though. Unpaired electrons are tried where one of those states has a level for them. A listed state needn't be the defect's stable one anywhere in the gap, and at a high charge may include carriers that the host traps beside it. A defect that rebuilds its bonds in a way that wasn't calculated may cost less, which would make a limit too hopeful. No group was calculated as an interstitial. The supercell has 60 atoms, and its images lie 10.1 Å apart. There, at one mean-value k-point, away from Γ, VASP relaxed 222 defect structures with PBEsol, and then, with r²SCAN+rVV10, each defect's best at each charge that it held. A relaxation stops, often at its first step in the second functional, once it is predicted to gain under 4 meV more in the first or 8 meV in the second, and that gain is counted. One that runs out of steps may have up to 50 meV left. The size correction (after Kumagai and Oba) uses a static permittivity of 8.2 to 9.1 by axis.", "A limit is the Fermi level at which the first of these native defects costs nothing, and says nothing of whether a dopant dissolves or is shallow.", "The remaining notes are on the crystal's structure and ground state.", "The gap in r²SCAN+rVV10 is typically 20 to 30% too narrow, by our tests."], "caution": "Some of these results are doubtful; see the notes after them.", "values": {"host_band_gap_eV": 4.3, "p_type_limit_above_valence_band_eV": null, "n_type_limit_below_conduction_band_eV": 0.96, "growth_for_these_limits": "the best for each doping"}, "structure": {"cell": {"a": 6.738, "b": 7.568, "c": 11.951, "beta": 123.17}, "sites": [["Ba", "4e", 0.2103, 0.0932, 0.2497], ["P", "4e", 0.1067, 0.6154, 0.061], ["S", "4e", 0.1369, 0.2054, 0.9622], ["S", "4e", 0.283, 0.7023, 0.9784], ["S", "4e", 0.3136, 0.5265, 0.2508]], "relaxed_in": "r²SCAN+rVV10", "starting_structure": "a measured one from the Crystallography Open Database"}, "ground_state": {"method": "r²SCAN+rVV10", "program": "our DFT code", "energy_above_hull_meV_per_atom": 0, "magnetic_order": "none"}, "notes_on_the_results": {"notes": ["Aligned by the mean electrostatic potential, HSE06's valence-band top lies 0.43 eV below r²SCAN+rVV10's, and its conduction-band bottom 0.29 eV above r²SCAN+rVV10's, whose gap is 3.57 eV with the supercell's settings. The chemical potentials are bounded by the crystal's competing phases, calculated in our DFT code with r²SCAN+rVV10 at 0 K. Any lower form of its own formula is ignored.", "p-type limit: not settled, since the atoms didn't settle around one form of P on S (5+), which might pin first. The structures that did settle put it at −0.05 eV or more, counted from the valence-band top into the gap. Only with the Fermi level at that value would the S vacancy (2+), interstitial P (3+) and interstitial S (2+) cost nothing. This is with chemical potentials, counted from the elements at 0 K, of −5.61 eV for Ba, −0.60 eV for P and −0.27 eV for S.", "In that growth, with the Fermi level at the valence-band top, the formation energies, in the order in which the donors would pin it, are 0.10 eV for the S vacancy (2+), 0.15 eV for interstitial P (3+), 0.10 eV for interstitial S (2+), 0.99 eV for P on S (3+), 0.67 eV for interstitial P (2+, spin 1/2), 1.03 eV for the P vacancy (3+), 1.43 eV for Ba on S (4+), 1.14 eV for Ba on S (3+, spin 1/2), 1.55 eV for the P₂S₆ vacancy (4+), 1.21 eV for S on P (3+), 0.41 eV for the P vacancy (+), 0.86 eV for interstitial Ba (2+), 2.17 eV for P on S (5+), 1.87 eV for P on S (4+, spin 1/2), 1.45 eV for S on Ba (3+, spin 1/2), 0.53 eV for the S vacancy (+, spin 1/2), 1.22 eV for Ba on S (2+), 0.67 eV for S on P (+), 1.47 eV for P on S (2+, spin 1/2), 0.76 eV for interstitial S (+, spin 1/2), 0.94 eV for P on Ba (+), 3.44 eV for the P₂S₆ vacancy (3+, spin 1/2), 2.39 eV for S on Ba (2+), 1.46 eV for interstitial P (+), 1.80 eV for P on S (+), 2.04 eV for S on Ba (+, spin 1/2), 6.74 eV for the P₂S₆ vacancy (2+), 3.98 eV for interstitial Ba (+, spin 1/2), 4.17 eV for Ba on S (+, spin 1/2) and 5.33 eV for Ba on P (+). Where a defect costs more at a greater charge, by these energies it never takes that charge with the Fermi level in the gap. For Ba on P (3+), Ba on P (2+) and P on S (7+) there is only a rough estimate from PBEsol, by which each would pin the Fermi level later. Around the S vacancy (2+), its nearest P (at first 2.03 Å away) moves about 0.5 Å outwards.", "n-type limit: 0.96 eV, counted from the conduction-band bottom into the gap. With the Fermi level there, the Ba vacancy (2−) and P on S (−) cost nothing. This is in the growth that favours n-type doping most, with chemical potentials, counted from the elements at 0 K, of −3.88 eV for Ba, −0.08 eV for P and −1.02 eV for S, in equilibrium with solid BaS from the Materials Project.", "In that growth, with the Fermi level at the conduction-band bottom, the formation energies, in the order in which the acceptors would pin it, are −1.91 eV for the Ba vacancy (2−), −0.96 eV for P on S (−), −0.82 eV for the S vacancy (2−), −0.86 eV for the P vacancy (3−), −1.09 eV for the P vacancy (4−, spin 1/2), −1.26 eV for the P vacancy (5−), −0.68 eV for S on Ba (4−), −0.34 eV for the S vacancy (3−, spin 1/2), −0.34 eV for the S vacancy (4−), −0.10 eV for P on Ba (4−, spin 1/2), −0.01 eV for P on Ba (3−), 0.00 eV for interstitial P (3−), 0.10 eV for S on P (5−), 0.09 eV for interstitial S (4−), 0.05 eV for interstitial P (−), 0.25 eV for S on P (4−, spin 1/2), 0.18 eV for interstitial S (2−), 0.24 eV for interstitial P (2−, spin 1/2), 0.40 eV for interstitial S (3−, spin 1/2), 1.21 eV for S on P (7−), 0.63 eV for S on P (3−), 0.51 eV for S on Ba (2−), 0.51 eV for the P vacancy (2−, spin 1/2), 0.67 eV for P on Ba (2−, spin 1/2), 1.75 eV for Ba on P (3−), 3.00 eV for Ba on S (5−, spin 1/2), 1.99 eV for Ba on S (3−, spin 1/2), 2.72 eV for Ba on S (4−), 1.58 eV for S on P (2−, spin 1/2), 2.09 eV for Ba on S (2−), 1.11 eV for the P vacancy (−), 2.52 eV for Ba on P (2−, spin 1/2), 1.74 eV for the Ba vacancy (−, spin 1/2), 1.80 eV for interstitial S (−, spin 1/2), 2.12 eV for P on Ba (−), 2.47 eV for S on Ba (−, spin 1/2), 2.49 eV for S on P (−), 3.51 eV for Ba on S (−, spin 1/2), 3.86 eV for Ba on P (−) and 5.75 eV for the P₂S₆ vacancy (−, spin 1/2). Where a defect costs more at a greater charge, by these energies it never takes that charge with the Fermi level in the gap. For a lower form of Ba on S (4−) there is only a rough estimate from PBEsol, by which it would pin the Fermi level later. Around the Ba vacancy (2−), its 9 nearest S (at first 3.22 to 3.56 Å away) move by up to 0.1 Å outwards and 0.1 Å inwards, and its 3 nearest P (at first 3.81 to 3.87 Å away) move by under 0.05 Å on average.", "HSE06 often falls short in a gap this wide. DD-RSH-CAM, a hybrid whose exact exchange follows the crystal's screening in r²SCAN, puts the band edges 5.1 eV apart, by our DFT code and without spin–orbit coupling. With its edges in place of HSE06's, the same defects would give an n-type limit of 1.33 eV. In our tests on four oxides and nitrides, published n-type limits lay within about 0.2 eV of DD-RSH-CAM's, and three p-type ones between the two hybrids'.", "The P vacancy (2+), the S vacancy (4+), the S vacancy (3+), interstitial P (5+), interstitial P (4+), interstitial S (4+), interstitial S (3+), P on Ba (3+), P on Ba (2+), S on Ba (4+) and S on P (2+) are left out, since each doesn't hold that charge here, and takes electrons from the valence band or from distant atoms. The S vacancy (−), the P₂S₆ vacancy (2−), P on S (3−), P on S (2−), S on Ba (3−) and S on P (6−) are left out, since each doesn't hold that charge here, and gives electrons to the conduction band or to distant atoms. Whether a defect holds a charge was tested only in PBEsol or r²SCAN, so a state that is left out might be held with the Fermi level between r²SCAN's band edge and HSE06's. A hole or an electron in a wide orbital that is made of a band's own states is taken to move with that band's edge from r²SCAN to HSE06. The formation energies above include that change, which is 0.58 eV for the P₂S₆ vacancy (2+), 0.43 eV for P on S (4+, spin 1/2), 0.87 eV for S on Ba (2+), 0.43 eV for S on Ba (+, spin 1/2), 0.43 eV for S on Ba (3+, spin 1/2) and 0.43 eV for the Ba vacancy (−, spin 1/2)."]}, "run_times": {"this_property": ["Our DFT code, r²SCAN single point (20 atoms, 24 k-points): 14 s on 4 vCPUs (AMD EPYC).", "Our DFT code, r²SCAN single point (20 atoms, 72 k-points): 11 s on 16 vCPUs (AMD EPYC).", "Our DFT code, r²SCAN single point with band energies, 2 runs (20 atoms, 24 k-points): 9 s (bands at 31 k-points) and 14 s (bands at 52 k-points) on 16 vCPUs (AMD EPYC).", "Our DFT code, r²SCAN single point with band energies (20 atoms, 36 k-points, bands at 4 k-points): 16 s on 4 vCPUs (AMD EPYC).", "Our DFT code, HSE06 single point with band energies (20 atoms, 12 k-points, bands at 5 k-points): 3.0 min on 16 vCPUs (AMD EPYC).", "Our DFT code, r²SCAN DFPT Γ-point phonons, permittivity and Born charges with their ground state (20 atoms, 24 k-points, further k-points of its own for the field's response): 62 s on 16 vCPUs (AMD EPYC).", "pydefect, finite-size charge corrections, 292 runs: 2 to 4 s each on 4 vCPUs, summing to 12 min.", "Our DFT code, r²SCAN DFPT permittivity and Born charges with their ground state (20 atoms, 24 k-points, further k-points of its own for the field's response): 24 s on 16 vCPUs (AMD EPYC).", "Our DFT code, RPA@r²SCAN dielectric matrix at one q-point with its ground state (20 atoms, 2 k-points, 2,128 empty bands, 100 eV screening cutoff): 2.5 min on 16 vCPUs (AMD EPYC).", "Our DFT code, DD-RSH-CAM single point (20 atoms, 12 k-points): 85 s on 16 vCPUs (AMD EPYC).", "Our DFT code, DD-RSH-CAM's screened stand-in single point with band energies (20 atoms, 12 k-points, bands at 5 k-points): 3.2 min on 16 vCPUs (AMD EPYC).", "Its runs, timed or not, include those on the perfect crystal, and any on an element, but not those behind its hull of competing phases."]}}